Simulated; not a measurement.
{"formula": "Sr3CaMn3TiO12", "space_group": "Pma2", "property": "magnetic ordering temperature, exchange couplings and magnons", "method": {"name": "r²SCAN linear response, with a classical Monte Carlo", "program": "The DFT code and UppASD 6.0.2"}, "notes": ["These values belong to the calculated collinear order, which may well not be the real one, and another order would have others.", "The spins are turned slightly, with all the electrons free to relax, and the energy is mapped on E = −Σ J e·e over pairs of unit vectors, so a positive J favours parallel spins.", "The magnons are from linear spin-wave theory without anisotropy.", "The response leaves out the U with which the crystal was relaxed.", "The Curie–Weiss temperature is much rougher than an ordering temperature, and can have the wrong sign where couplings compete.", "A coupling's neighbours are the number of such pairs that an atom of its first site has, on average.", "With the same couplings, quantum spins S would have mean-field and Curie–Weiss temperatures (S + 1)/S times as large as these classical ones.", "An element's sites are numbered as they come in the structure.", "The remaining notes are on the crystal's structure and ground state.", "In our tests on oxides, the gap in r²SCAN with a U missed measured ones by 0.5 eV on average, and was about as often too wide as too narrow.", "r²SCAN+U can choose the wrong magnetic order, or give one to a crystal that really has none."], "values": {"neel_temperature_K": 95, "mean_field_temperature_K": 189, "curie_weiss_temperature_K": -281, "model_keeps_the_order": true, "magnon_bandwidth_meV": 43, "fastest_magnon_speed_km_per_s": 12, "slowest_magnon_speed_km_per_s": 6.9, "mean_spins_with_what_they_induce_μB": {"Mn1": 2.92, "Mn2": 2.94, "Mn3": 2.94}, "chief_couplings": [{"pair": "Mn1–Mn3", "distance_Å": 3.8, "neighbours": 2, "spins": "opposed", "J_meV": -11.6}, {"pair": "Mn1–Mn2", "distance_Å": 3.8, "neighbours": 1, "spins": "opposed", "J_meV": -15.5}, {"pair": "Mn1–Mn2", "distance_Å": 3.86, "neighbours": 1, "spins": "opposed", "J_meV": -14.7}, {"pair": "Mn1–Mn1", "distance_Å": 3.8, "neighbours": 2, "spins": "opposed", "J_meV": -11.4}, {"pair": "Mn2–Mn2", "distance_Å": 3.8, "neighbours": 2, "spins": "opposed", "J_meV": -9.4}, {"pair": "Mn3–Mn3", "distance_Å": 3.8, "neighbours": 2, "spins": "opposed", "J_meV": -15.3}]}, "structure": {"cell": {"a": 7.605, "b": 7.594, "c": 7.659}, "sites": [["Sr", "2c", 0.25, 0.2474, 0.0007], ["Sr", "2c", 0.25, 0.2471, 0.4941], ["Sr", "2c", 0.25, 0.7518, 0], ["Ca", "2c", 0.25, 0.7543, 0.492], ["Mn", "2a", 0, 0, 0.2487], ["Mn", "2a", 0, 0, 0.7451], ["Mn", "2b", 0, 0.5, 0.2482], ["Ti", "2b", 0, 0.5, 0.7441], ["O", "2a", 0, 0, 0.4965], ["O", "2a", 0, 0, 0.9983], ["O", "2b", 0, 0.5, 0.0017], ["O", "2b", 0, 0.5, 0.4925], ["O", "2c", 0.25, 0.53, 0.7406], ["O", "2c", 0.25, 0.478, 0.2476], ["O", "2c", 0.25, 0.9642, 0.7392], ["O", "2c", 0.25, 1.0204, 0.2483], ["O", "4d", -0.0285, 0.7549, 0.7475], ["O", "4d", 0.0257, 0.7507, 0.254]], "relaxed_in": "r²SCAN+U (U = 1.7 eV on Mn and 1.4 eV on Ti)", "starting_structure": "a calculated one from the Materials Project"}, "ground_state": {"method": "r²SCAN+U", "program": "dft", "energy_above_hull_meV_per_atom": 35, "magnetic_order": "antiferromagnetic"}, "notes_on_the_results": {"notes": ["In this calculation it is an insulator.", "All of one atom's couplings add up to: Mn1 +64.0, Mn2 +34.6, Mn3 +39.1 meV. In such a sum each counts as positive where it favours this order. The model fades them out between 7 and 14 Å, and each sum is of the faded ones, though the chief couplings are given whole. In the model, parallel spins lie 59 meV per spin above this order, with the structure held.", "In the model this order is stable against every small turn, so no spiral, canting or other order lies lower.", "The response is on a k-mesh of 54 points, with a smearing of 0.05 eV.", "For Cr, Mn, Fe and Ni, r²SCAN's couplings are usually too strong (judging by Alaei et al., arXiv:2504.15764). Classical spins order too low, which partly hides that in the temperature."]}, "run_times": {"this_property": ["r²SCAN single point (40 atoms, 36 k-points, spin-polarised, light settings): 19 s on 16 vCPUs (AMD EPYC).", "r²SCAN single point with exchange couplings (40 atoms, 54 k-points, spin-polarised): 16 min on 16 vCPUs (Intel Xeon).", "UppASD, classical Heisenberg Monte Carlo temperature scan with the model's ground state and spin waves (6 spins and 458 couplings per cell, supercells of some thousands of spins): 1.7 min on 2 vCPUs (AMD EPYC).", "Together these used 4.5 vCPU-hours."]}}